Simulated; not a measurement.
{"material": "amorphous AlN on GaSb", "family": "amorphous insulators on silicon, germanium and other cubic channels", "design": {"channel": "GaSb", "host": "Al", "guest": null, "share": 0.1, "nitrogen": 1}, "what": "one periodic stack of amorphous AlN and GaSb(001), with two interfaces", "formula": "Al110Ga48N118Sb40", "method": "A stack is periodic, with two abrupt interfaces on GaSb(001), and has no native oxide, interlayer, hydrogen or fixed charge. Both of the channel's faces end in Ga. The insulator has just enough extra anions to take the electrons of the faces' cut bonds. The insulator was melted and quenched between the faces by the learned potential PET-MAD, with every mass set to 25 u, under restraints that keep the channel whole, its back bonds free of anions, the anions apart and the film unpolarised. Then r²SCAN relaxed it for up to about eight steps at one k-point, with the channel's inner planes held, and lined up the two sides by the potentials at their atoms. The insulator's edges are medians over 6 cells of the glass alone, which PET-MAD quenched and r²SCAN relaxed. They are from PBE0 with 1/ε∞ of exact exchange, in one snapshot of PET-MAD's zero-point and 300 K vibrations. The channel's edges are HSE06's at r²SCAN's lattice, with the valence edge raised as spin–orbit coupling raises r²SCAN's. The code is our DFT code, but for the channel's lattice and spin–orbit shift and the glass's ε∞, which are VASP's.", "check_against_measurements": {"summary": "This method failed its check, against internal photoemission from one group on 12 channels and photoemission from seven groups on silicon. Between channels, a change in the insulator's conduction edge over the channel's valence edge was 0.68 eV off (root mean square), where 0.5 was allowed and predicting no change gives 0.70. A change of insulator was 0.69 eV off for electrons, against 0.64, and 0.87 for holes, against 0.92. Without silica, both were about twice as far off as predicting no change. Against internal photoemission, the conduction edges of insulators other than silica lay 0.5 eV too low on silicon, on average, and 0.5 eV too high on germanium. Barriers for holes were 0.7 eV too high on average, and Al₂O₃'s and HfO₂'s on silicon 0.9 to 2.3 eV too high. Nine of the alloy channels weren't compared, SiGe among them. The channel's gap, which the barrier for electrons subtracts, is unchecked, as are the density, the permittivity and the bonds.", "properties": {}}, "caveats": ["The potential feels no long-range field, and it sets where the ions near the interface end up, and so the interface's dipole. Melting eight pairs again in r²SCAN moved their mean barriers by up to 0.7 eV, and the standard errors leave that out.", "A stack has a gap if r²SCAN gives it over 0.3 eV at its one k-point. The others are averaged in, and the mean is unsound if they are the majority.", "By our own rule, a cell is partly crystallised if its cations' strongest Bragg peak is over half a perfect crystal's. Glassy ones have 0.15 to 0.4 of it, and some lie between.", "The hybrid's gaps of these glasses can miss those of real films by about 2 eV either way. Silica's is 9.9 eV against a measured 8.9 (Afanas'ev and Stesmans, 2000)."], "this_stack": {"electron_barrier_ev": 1.02, "hole_barrier_ev": 2.102, "r2scan_gap_at_one_k_point_ev": 0.613}, "mean_of_all_stacks": {"electron_barrier_ev": 1.417, "hole_barrier_ev": 1.705, "percent_with_a_gap": 50.0}, "partly_crystallised": false, "strongest_bragg_peak_of_the_cations": 0.228, "mean_atom_of_the_channel_faces": {"bonds_to_insulator_anions": 1.562, "bonds_to_insulator_cations": 0.312, "bonds_along_the_face": 0.0, "share_with_under_four_bonds": 0.5}, "largest_force_left_ev_angstrom": 0.091, "quench_ps": 13.8, "structure_from_learned_potential": {"lattice_angstrom": [[12.272, 0.0, 0.0], [0.0, 12.272, 0.0], [0.0, 0.0, 35.271]], "sites_fractional": [["Ga", 0.9958, 0.9951, 0.4538], ["Ga", 0.2559, 0.3037, 0.4442], ["Ga", 0.013, 0.541, 0.4138], ["Ga", 0.2272, 0.6919, 0.444], ["Ga", 0.447, 0.9819, 0.4273], ["Ga", 0.8163, 0.3012, 0.4539], ["Ga", 0.4676, 0.4528, 0.4247], ["Ga", 0.7699, 0.834, 0.437], ["Sb", 0.1301, 0.382, 0.3857], ["Sb", 0.3501, 0.1431, 0.3945], ["Sb", 0.1249, 0.8686, 0.4024], ["Sb", 0.3753, 0.6243, 0.3926], ["Sb", 0.6455, 0.3663, 0.3979], ["Sb", 0.8939, 0.1403, 0.4023], ["Sb", 0.6184, 0.8973, 0.3885], ["Sb", 0.8483, 0.6524, 0.392], ["Ga", 0.9994, 0.249, 0.3488], ["Ga", 0.2414, 0.9947, 0.352], ["Ga", 0.0023, 0.7585, 0.3512], ["Ga", 0.2563, 0.5066, 0.3454], ["Ga", 0.5029, 0.2484, 0.3517], ["Ga", 0.7623, 0.0187, 0.3511], ["Ga", 0.5033, 0.752, 0.3486], ["Ga", 0.7457, 0.5004, 0.3494], ["Sb", 0.125, 0.125, 0.3044], ["Sb", 0.375, 0.375, 0.3044], ["Sb", 0.125, 0.625, 0.3044], ["Sb", 0.375, 0.875, 0.3044], ["Sb", 0.625, 0.125, 0.3044], ["Sb", 0.875, 0.375, 0.3044], ["Sb", 0.625, 0.625, 0.3044], ["Sb", 0.875, 0.875, 0.3044], ["Ga", 0.0, 0.0, 0.261], ["Ga", 0.25, 0.25, 0.261], ["Ga", 0.0, 0.5, 0.261], ["Ga", 0.25, 0.75, 0.261], ["Ga", 0.5, 0.0, 0.261], ["Ga", 0.75, 0.25, 0.261], ["Ga", 0.5, 0.5, 0.261], ["Ga", 0.75, 0.75, 0.261], ["Sb", 0.125, 0.375, 0.2175], ["Sb", 0.375, 0.125, 0.2175], ["Sb", 0.125, 0.875, 0.2175], ["Sb", 0.375, 0.625, 0.2175], ["Sb", 0.625, 0.375, 0.2175], ["Sb", 0.875, 0.125, 0.2175], ["Sb", 0.625, 0.875, 0.2175], ["Sb", 0.875, 0.625, 0.2175], ["Ga", 0.0, 0.25, 0.174], ["Ga", 0.25, 0.0, 0.174], ["Ga", 0.0, 0.75, 0.174], ["Ga", 0.25, 0.5, 0.174], ["Ga", 0.5, 0.25, 0.174], ["Ga", 0.75, 0.0, 0.174], ["Ga", 0.5, 0.75, 0.174], ["Ga", 0.75, 0.5, 0.174], ["Sb", 0.125, 0.125, 0.1305], ["Sb", 0.375, 0.375, 0.1305], ["Sb", 0.125, 0.625, 0.1305], ["Sb", 0.375, 0.875, 0.1305], ["Sb", 0.625, 0.125, 0.1305], ["Sb", 0.875, 0.375, 0.1305], ["Sb", 0.625, 0.625, 0.1305], ["Sb", 0.875, 0.875, 0.1305], ["Ga", 0.9943, 0.0052, 0.082], ["Ga", 0.2695, 0.2339, 0.0861], ["Ga", 0.0101, 0.4871, 0.0892], ["Ga", 0.2397, 0.7625, 0.0881], ["Ga", 0.4973, 0.0012, 0.0835], ["Ga", 0.7466, 0.2523, 0.086], ["Ga", 0.5006, 0.5, 0.0891], ["Ga", 0.7488, 0.7516, 0.0891], ["Sb", 0.1374, 0.359, 0.0461], ["Sb", 0.3716, 0.1085, 0.0349], ["Sb", 0.1171, 0.8668, 0.035], ["Sb", 0.3789, 0.6414, 0.052], ["Sb", 0.6158, 0.3773, 0.0437], ["Sb", 0.8734, 0.147, 0.0365], ["Sb", 0.619, 0.8547, 0.0411], ["Sb", 0.8843, 0.6226, 0.053], ["Ga", 0.0968, 0.243, 0.982], ["Ga", 0.1928, 0.9861, 0.9765], ["Ga", 0.0189, 0.6951, 0.0014], ["Ga", 0.2527, 0.5145, 0.015], ["Ga", 0.4976, 0.2491, 0.995], ["Ga", 0.7385, 0.0022, 0.009], ["Ga", 0.4902, 0.7237, 0.994], ["Ga", 0.7452, 0.5204, 0.012], ["Al", 0.7632, 0.19, 0.9561], ["Al", 0.0409, 0.4917, 0.5679], ["Al", 0.4489, 0.7369, 0.5743], ["N", 0.084, 0.5255, 0.7521], ["Al", 0.0802, 0.0015, 0.6238], ["Al", 0.5507, 0.3226, 0.9229], ["Al", 0.1338, 0.8383, 0.8165], ["N", 0.3326, 0.5744, 0.7537], ["N", 0.6254, 0.2677, 0.7065], ["N", 0.0682, 0.828, 0.8687], ["Al", 0.3505, 0.7342, 0.8435], ["N", 0.994, 0.2109, 0.5477], ["N", 0.3174, 0.422, 0.6122], ["N", 0.2564, 0.5426, 0.9631], ["N", 0.6545, 0.9165, 0.8248], ["Al", 0.5255, 0.7874, 0.9097], ["Al", 0.5071, 0.6499, 0.6529], ["N", 0.2719, 0.8624, 0.8374], ["Al", 0.9496, 0.3285, 0.9174], ["Al", 0.074, 0.6013, 0.6986], ["Al", 0.2621, 0.5645, 0.8766], ["Al", 0.3834, 0.5288, 0.585], ["N", 0.2919, 0.5975, 0.8268], ["Al", 0.2485, 0.3563, 0.5657], ["Al", 0.4015, 0.0875, 0.7767], ["N", 0.0186, 0.6273, 0.5894], ["N", 0.389, 0.3712, 0.4586], ["N", 0.267, 0.2687, 0.6647], ["Al", 0.9172, 0.8441, 0.6883], ["Al", 0.9529, 0.218, 0.7544], ["Al", 0.7273, 0.0413, 0.5776], ["Al", 0.493, 0.7862, 0.7594], ["Al", 0.635, 0.1744, 0.523], ["N", 0.1844, 0.1044, 0.708], ["N", 0.6185, 0.2276, 0.9583], ["Al", 0.7988, 0.8912, 0.8367], ["N", 0.1172, 0.5323, 0.5245], ["N", 0.0596, 0.355, 0.9515], ["N", 0.5021, 0.4717, 0.8281], ["N", 0.596, 0.2605, 0.8011], ["N", 0.6443, 0.1622, 0.5786], ["Al", 0.7241, 0.1823, 0.7872], ["N", 0.6184, 0.0169, 0.5137], ["Al", 0.535, 0.3013, 0.7472], ["N", 0.6788, 0.0705, 0.7516], ["N", 0.111, 0.7101, 0.7899], ["Al", 0.6687, 0.4003, 0.5245], ["Al", 0.1534, 0.0883, 0.9095], ["Al", 0.8223, 0.4216, 0.5977], ["N", 0.7111, 0.5301, 0.5046], ["Al", 0.3003, 0.0829, 0.5698], ["Al", 0.8184, 0.5839, 0.8258], ["Al", 0.1878, 0.279, 0.7899], ["Al", 0.5723, 0.1244, 0.7088], ["N", 0.2659, 0.9344, 0.5472], ["N", 0.9796, 0.7013, 0.6704], ["N", 0.9486, 0.0677, 0.7416], ["N", 0.7943, 0.562, 0.6224], ["N", 0.8981, 0.3146, 0.6267], ["Al", 0.8819, 0.165, 0.6404], ["N", 0.2737, 0.7105, 0.4945], ["N", 0.9661, 0.5948, 0.8416], ["Al", 0.4011, 0.9404, 0.8304], ["Al", 0.6302, 0.4136, 0.8065], ["N", 0.1155, 0.3796, 0.5933], ["Al", 0.1859, 0.4042, 0.6399], ["Al", 0.773, 0.2849, 0.7108], ["N", 0.3863, 0.4878, 0.8943], ["N", 0.2502, 0.211, 0.5505], ["N", 0.4717, 0.2713, 0.8809], ["N", 0.298, 0.6565, 0.5748], ["Al", 0.1064, 0.7968, 0.6636], ["N", 0.7744, 0.9072, 0.6921], ["Al", 0.1429, 0.7136, 0.5781], ["N", 0.7528, 0.7191, 0.8383], ["Al", 0.9009, 0.3084, 0.5241], ["N", 0.7322, 0.0366, 0.9567], ["N", 0.5424, 0.3063, 0.5293], ["N", 0.8966, 0.6573, 0.5095], ["N", 0.2309, 0.037, 0.6191], ["N", 0.6344, 0.1006, 0.8808], ["Al", 0.3756, 0.3089, 0.6345], ["N", 0.8153, 0.2808, 0.7623], ["Al", 0.0011, 0.6058, 0.7879], ["N", 0.4801, 0.8298, 0.5364], ["Al", 0.9647, 0.0654, 0.5396], ["Al", 0.3336, 0.4395, 0.7343], ["Al", 0.5286, 0.9646, 0.557], ["N", 0.249, 0.1337, 0.7886], ["Al", 0.8612, 0.5089, 0.5098], ["N", 0.8543, 0.5995, 0.7753], ["Al", 0.3339, 0.6649, 0.7087], ["N", 0.4597, 0.8927, 0.8779], ["N", 0.8612, 0.7229, 0.9102], ["N", 0.4634, 0.4109, 0.7152], ["Al", 0.7752, 0.5155, 0.7416], ["Al", 0.5394, 0.1816, 0.8465], ["N", 0.0991, 0.5906, 0.4537], ["Al", 0.7225, 0.726, 0.8897], ["N", 0.0308, 0.9736, 0.5766], ["N", 0.0881, 0.462, 0.6757], ["Al", 0.6324, 0.7644, 0.8116], ["Al", 0.7652, 0.404, 0.8892], ["Al", 0.288, 0.9075, 0.6017], ["N", 0.7461, 0.6495, 0.71], ["Al", 0.8071, 0.039, 0.7231], ["N", 0.4236, 0.093, 0.8305], ["Al", 0.2068, 0.5974, 0.7819], ["N", 0.6356, 0.9219, 0.5938], ["N", 0.9291, 0.4004, 0.4792], ["N", 0.8248, 0.0385, 0.6182], ["Al", 0.2084, 0.8371, 0.8881], ["Al", 0.3791, 0.2043, 0.9192], ["N", 0.2328, 0.9493, 0.9237], ["N", 0.8898, 0.4703, 0.9084], ["N", 0.2651, 0.3243, 0.8336], ["Al", 0.5528, 0.5444, 0.7211], ["N", 0.5995, 0.5151, 0.6645], ["Al", 0.2933, 0.1694, 0.8414], ["Al", 0.7783, 0.927, 0.9232], ["Al", 0.7317, 0.0201, 0.6586], ["N", 0.5163, 0.277, 0.6303], ["N", 0.1161, 0.1081, 0.9618], ["Al", 0.0985, 0.7882, 0.7452], ["Al", 0.5371, 0.1235, 0.6174], ["Al", 0.6656, 0.7783, 0.7018], ["Al", 0.1687, 0.3319, 0.8779], ["N", 0.0431, 0.1484, 0.6401], ["N", 0.8324, 0.9925, 0.544], ["N", 0.6777, 0.4128, 0.5805], ["N", 0.069, 0.0404, 0.5011], ["N", 0.6128, 0.7708, 0.6514], ["N", 0.8331, 0.1854, 0.8306], ["N", 0.8518, 0.7836, 0.5963], ["N", 0.5146, 0.611, 0.5961], ["Al", 0.2639, 0.5867, 0.5248], ["Al", 0.3429, 0.8443, 0.5091], ["N", 0.4194, 0.3219, 0.955], ["N", 0.6589, 0.8573, 0.9083], ["N", 0.247, 0.1984, 0.8943], ["Al", 0.3507, 0.6691, 0.9412], ["N", 0.4241, 0.8973, 0.4677], ["Al", 0.1776, 0.0455, 0.7554], ["Al", 0.9383, 0.7211, 0.5551], ["Al", 0.7872, 0.1284, 0.8761], ["N", 0.0301, 0.9297, 0.6682], ["N", 0.0154, 0.322, 0.8688], ["N", 0.4831, 0.7176, 0.8089], ["N", 0.6582, 0.8077, 0.7584], ["Al", 0.1185, 0.9232, 0.5358], ["Al", 0.5319, 0.9006, 0.6346], ["Al", 0.5537, 0.8731, 0.4925], ["Al", 0.6158, 0.5657, 0.9407], ["Al", 0.0038, 0.478, 0.8714], ["Al", 0.0301, 0.1146, 0.6961], ["N", 0.4091, 0.8241, 0.6173], ["N", 0.3594, 0.6198, 0.6609], ["N", 0.7561, 0.2713, 0.5067], ["N", 0.0618, 0.0823, 0.8683], ["Al", 0.0224, 0.2632, 0.5974], ["N", 0.9037, 0.4348, 0.5544], ["N", 0.2326, 0.3364, 0.743], ["Al", 0.3869, 0.9434, 0.9252], ["N", 0.576, 0.0396, 0.6618], ["N", 0.0335, 0.2634, 0.7953], ["Al", 0.3834, 0.4649, 0.9471], ["Al", 0.5581, 0.3659, 0.6743], ["Al", 0.8764, 0.5952, 0.9392], ["N", 0.6899, 0.8051, 0.4874], ["Al", 0.746, 0.6714, 0.4976], ["N", 0.8215, 0.4315, 0.6979], ["Al", 0.423, 0.5773, 0.8003], ["Al", 0.997, 0.192, 0.8413], ["Al", 0.5294, 0.5266, 0.8769], ["Al", 0.6415, 0.5351, 0.6074], ["Al", 0.6185, 0.9522, 0.7755], ["N", 0.4398, 0.0509, 0.5869], ["Al", 0.4188, 0.3638, 0.5086], ["Al", 0.1311, 0.1932, 0.5163], ["N", 0.4379, 0.1727, 0.7347], ["Al", 0.0574, 0.6603, 0.4996], ["N", 0.9402, 0.8133, 0.7398], ["N", 0.0045, 0.2765, 0.7099], ["Al", 0.1153, 0.4977, 0.9446], ["N", 0.7684, 0.4345, 0.8347], ["N", 0.4773, 0.5839, 0.9635], ["N", 0.6277, 0.4417, 0.9081], ["Al", 0.8636, 0.3251, 0.8108], ["Al", 0.8943, 0.93, 0.5889], ["N", 0.3438, 0.4591, 0.5383], ["N", 0.8059, 0.1454, 0.685], ["N", 0.4592, 0.9363, 0.7758], ["N", 0.9278, 0.9134, 0.8155], ["Al", 0.5859, 0.2986, 0.5824], ["N", 0.2896, 0.7062, 0.8954], ["Al", 0.3963, 0.3813, 0.854], ["N", 0.0715, 0.7774, 0.5354], ["N", 0.8549, 0.938, 0.462], ["N", 0.1446, 0.4847, 0.8921], ["N", 0.8199, 0.2476, 0.9127], ["N", 0.4429, 0.0755, 0.9375], ["Al", 0.9152, 0.6601, 0.6252], ["N", 0.4284, 0.8031, 0.9518], ["N", 0.5879, 0.6541, 0.8971], ["N", 0.7429, 0.5852, 0.9664], ["N", 0.1524, 0.3056, 0.4828], ["N", 0.6369, 0.4792, 0.7591], ["Al", 0.3054, 0.7126, 0.6273], ["Al", 0.9663, 0.7195, 0.8728], ["Al", 0.5888, 0.0946, 0.933], ["Al", 0.971, 0.9394, 0.7686], ["Al", 0.7595, 0.9453, 0.5022], ["Al", 0.9496, 0.3764, 0.6736], ["Al", 0.5997, 0.9548, 0.8708], ["Al", 0.752, 0.5459, 0.6719], ["N", 0.1798, 0.7222, 0.7059], ["Al", 0.2006, 0.1384, 0.6547], ["N", 0.016, 0.6027, 0.962], ["Al", 0.817, 0.7267, 0.7493], ["Al", 0.9842, 0.9595, 0.8615], ["N", 0.1841, 0.7981, 0.6197], ["N", 0.1233, 0.9192, 0.7703], ["Al", 0.2914, 0.2166, 0.7159], ["N", 0.4926, 0.6937, 0.7176], ["Al", 0.0836, 0.439, 0.4821], ["Al", 0.0996, 0.3921, 0.725], ["N", 0.8426, 0.9794, 0.8816], ["Al", 0.7086, 0.8026, 0.6116]]}, "structure_after_r2scan": {"lattice_angstrom": [[12.272, 0.0, 0.0], [0.0, 12.272, 0.0], [0.0, 0.0, 35.271]], "sites_fractional": [["Ga", 0.9946, 0.9825, 0.4519], ["Ga", 0.2535, 0.2965, 0.4412], ["Ga", 0.0122, 0.5375, 0.4116], ["Ga", 0.2271, 0.6816, 0.4425], ["Ga", 0.4447, 0.9739, 0.4266], ["Ga", 0.8154, 0.2922, 0.4519], ["Ga", 0.4686, 0.4463, 0.4237], ["Ga", 0.7676, 0.8225, 0.4344], ["Sb", 0.13, 0.3805, 0.3838], ["Sb", 0.3497, 0.1374, 0.3944], ["Sb", 0.1263, 0.8612, 0.4022], ["Sb", 0.3775, 0.6194, 0.3921], ["Sb", 0.6474, 0.363, 0.3971], ["Sb", 0.8984, 0.1352, 0.4021], ["Sb", 0.6176, 0.8968, 0.3877], ["Sb", 0.8478, 0.6484, 0.3909], ["Ga", 0.9978, 0.2472, 0.348], ["Ga", 0.24, 0.9918, 0.3515], ["Ga", 0.0023, 0.757, 0.3505], ["Ga", 0.2572, 0.5071, 0.3446], ["Ga", 0.5012, 0.2456, 0.3515], ["Ga", 0.763, 0.0184, 0.351], ["Ga", 0.503, 0.7512, 0.3483], ["Ga", 0.7441, 0.4984, 0.3486], ["Sb", 0.125, 0.125, 0.3044], ["Sb", 0.375, 0.375, 0.3044], ["Sb", 0.125, 0.625, 0.3044], ["Sb", 0.375, 0.875, 0.3044], ["Sb", 0.625, 0.125, 0.3044], ["Sb", 0.875, 0.375, 0.3044], ["Sb", 0.625, 0.625, 0.3044], ["Sb", 0.875, 0.875, 0.3044], ["Ga", 0.0, 0.0, 0.261], ["Ga", 0.25, 0.25, 0.261], ["Ga", 0.0, 0.5, 0.261], ["Ga", 0.25, 0.75, 0.261], ["Ga", 0.5, 0.0, 0.261], ["Ga", 0.75, 0.25, 0.261], ["Ga", 0.5, 0.5, 0.261], ["Ga", 0.75, 0.75, 0.261], ["Sb", 0.125, 0.375, 0.2175], ["Sb", 0.375, 0.125, 0.2175], ["Sb", 0.125, 0.875, 0.2175], ["Sb", 0.375, 0.625, 0.2175], ["Sb", 0.625, 0.375, 0.2175], ["Sb", 0.875, 0.125, 0.2175], ["Sb", 0.625, 0.875, 0.2175], ["Sb", 0.875, 0.625, 0.2175], ["Ga", 0.0, 0.25, 0.174], ["Ga", 0.25, 0.0, 0.174], ["Ga", 0.0, 0.75, 0.174], ["Ga", 0.25, 0.5, 0.174], ["Ga", 0.5, 0.25, 0.174], ["Ga", 0.75, 0.0, 0.174], ["Ga", 0.5, 0.75, 0.174], ["Ga", 0.75, 0.5, 0.174], ["Sb", 0.125, 0.125, 0.1305], ["Sb", 0.375, 0.375, 0.1305], ["Sb", 0.125, 0.625, 0.1305], ["Sb", 0.375, 0.875, 0.1305], ["Sb", 0.625, 0.125, 0.1305], ["Sb", 0.875, 0.375, 0.1305], ["Sb", 0.625, 0.625, 0.1305], ["Sb", 0.875, 0.875, 0.1305], ["Ga", 0.9964, 0.0012, 0.0814], ["Ga", 0.2694, 0.2335, 0.0855], ["Ga", 0.0107, 0.486, 0.0885], ["Ga", 0.2429, 0.759, 0.0875], ["Ga", 0.4971, 0.9991, 0.0831], ["Ga", 0.748, 0.2507, 0.085], ["Ga", 0.5026, 0.4973, 0.0889], ["Ga", 0.7492, 0.751, 0.0882], ["Sb", 0.1338, 0.3529, 0.0437], ["Sb", 0.3694, 0.1039, 0.0339], ["Sb", 0.1184, 0.859, 0.033], ["Sb", 0.3781, 0.6346, 0.0504], ["Sb", 0.613, 0.3722, 0.0419], ["Sb", 0.8751, 0.1437, 0.0342], ["Sb", 0.6169, 0.8486, 0.0385], ["Sb", 0.8817, 0.6184, 0.0512], ["Ga", 0.0865, 0.2315, 0.9804], ["Ga", 0.1881, 0.9766, 0.9738], ["Ga", 0.0174, 0.685, 0.999], ["Ga", 0.2511, 0.5084, 0.0126], ["Ga", 0.4967, 0.2412, 0.9931], ["Ga", 0.7379, 0.9971, 0.0074], ["Ga", 0.488, 0.7137, 0.992], ["Ga", 0.7425, 0.5154, 0.0103], ["Al", 0.7617, 0.18, 0.9536], ["Al", 0.0399, 0.4782, 0.5654], ["Al", 0.4477, 0.7234, 0.5723], ["N", 0.0824, 0.5118, 0.7494], ["Al", 0.0781, 0.9875, 0.6217], ["Al", 0.5487, 0.311, 0.9205], ["Al", 0.1367, 0.8239, 0.8135], ["N", 0.3299, 0.5593, 0.751], ["N", 0.6238, 0.2528, 0.7042], ["N", 0.0673, 0.8168, 0.8641], ["Al", 0.3492, 0.7209, 0.8412], ["N", 0.993, 0.1984, 0.5452], ["N", 0.3171, 0.4069, 0.6096], ["N", 0.2557, 0.5331, 0.9602], ["N", 0.6507, 0.9037, 0.8223], ["Al", 0.5251, 0.7756, 0.9075], ["Al", 0.5051, 0.6376, 0.6522], ["N", 0.2728, 0.8493, 0.8342], ["Al", 0.9484, 0.3172, 0.9145], ["Al", 0.0726, 0.5865, 0.6966], ["Al", 0.2614, 0.5524, 0.8744], ["Al", 0.3827, 0.5151, 0.5827], ["N", 0.2905, 0.5854, 0.8242], ["Al", 0.2485, 0.3421, 0.5637], ["Al", 0.3997, 0.0717, 0.7738], ["N", 0.0172, 0.6139, 0.5867], ["N", 0.3883, 0.3615, 0.4559], ["N", 0.2655, 0.2541, 0.6618], ["Al", 0.9169, 0.8295, 0.6857], ["Al", 0.9507, 0.2051, 0.7529], ["Al", 0.7258, 0.0276, 0.5758], ["Al", 0.4929, 0.772, 0.7562], ["Al", 0.6335, 0.1606, 0.521], ["N", 0.1827, 0.0908, 0.7053], ["N", 0.6174, 0.2169, 0.9558], ["Al", 0.7945, 0.878, 0.835], ["N", 0.1156, 0.5187, 0.5218], ["N", 0.0594, 0.3427, 0.948], ["N", 0.4998, 0.4585, 0.8254], ["N", 0.593, 0.2474, 0.7977], ["N", 0.6432, 0.1488, 0.5761], ["Al", 0.7222, 0.1684, 0.7851], ["N", 0.6151, 0.0036, 0.5107], ["Al", 0.5319, 0.2844, 0.745], ["N", 0.6784, 0.0566, 0.7488], ["N", 0.1106, 0.6962, 0.7869], ["Al", 0.6673, 0.3877, 0.5224], ["Al", 0.1508, 0.0773, 0.9065], ["Al", 0.8208, 0.4092, 0.5956], ["N", 0.7092, 0.5173, 0.5019], ["Al", 0.2989, 0.0697, 0.5674], ["Al", 0.8168, 0.5716, 0.8237], ["Al", 0.1874, 0.2634, 0.7873], ["Al", 0.5713, 0.1092, 0.7064], ["N", 0.2643, 0.9214, 0.545], ["N", 0.979, 0.6852, 0.6677], ["N", 0.9495, 0.0549, 0.7383], ["N", 0.7922, 0.5486, 0.6202], ["N", 0.8969, 0.3013, 0.6243], ["Al", 0.8806, 0.1517, 0.6382], ["N", 0.2754, 0.6967, 0.4927], ["N", 0.9651, 0.5826, 0.8387], ["Al", 0.4019, 0.9268, 0.8281], ["Al", 0.6272, 0.4011, 0.8038], ["N", 0.1151, 0.3659, 0.5909], ["Al", 0.1854, 0.3889, 0.6378], ["Al", 0.7707, 0.2718, 0.7091], ["N", 0.3851, 0.4756, 0.8915], ["N", 0.2504, 0.1979, 0.547], ["N", 0.4702, 0.2584, 0.8783], ["N", 0.297, 0.6422, 0.5722], ["Al", 0.1042, 0.78, 0.6605], ["N", 0.7749, 0.8941, 0.6889], ["Al", 0.1423, 0.6994, 0.5754], ["N", 0.7507, 0.7075, 0.8353], ["Al", 0.8989, 0.2955, 0.5222], ["N", 0.7312, 0.0264, 0.9543], ["N", 0.5419, 0.2927, 0.5269], ["N", 0.8949, 0.6446, 0.5072], ["N", 0.2288, 0.0231, 0.6165], ["N", 0.6329, 0.0883, 0.8783], ["Al", 0.3757, 0.2958, 0.6328], ["N", 0.8137, 0.2674, 0.7603], ["Al", 0.9998, 0.5927, 0.7855], ["N", 0.4787, 0.8164, 0.5341], ["Al", 0.9627, 0.0525, 0.5375], ["Al", 0.3316, 0.425, 0.7317], ["Al", 0.5271, 0.951, 0.5547], ["N", 0.2495, 0.1194, 0.7852], ["Al", 0.8594, 0.4966, 0.5079], ["N", 0.8532, 0.5859, 0.7729], ["Al", 0.3303, 0.6496, 0.7061], ["N", 0.4589, 0.8809, 0.8757], ["N", 0.8614, 0.7113, 0.907], ["N", 0.4613, 0.3954, 0.7127], ["Al", 0.7736, 0.5038, 0.7392], ["Al", 0.5374, 0.1682, 0.8443], ["N", 0.0992, 0.5818, 0.4514], ["Al", 0.7221, 0.7131, 0.8874], ["N", 0.0286, 0.961, 0.5742], ["N", 0.0872, 0.4471, 0.6734], ["Al", 0.6289, 0.7522, 0.8096], ["Al", 0.763, 0.3923, 0.8875], ["Al", 0.2856, 0.8933, 0.5993], ["N", 0.7474, 0.6377, 0.7072], ["Al", 0.8073, 0.0262, 0.7207], ["N", 0.423, 0.0797, 0.8272], ["Al", 0.2054, 0.5827, 0.7798], ["N", 0.6339, 0.9072, 0.5911], ["N", 0.927, 0.3891, 0.477], ["N", 0.8235, 0.026, 0.6159], ["Al", 0.2071, 0.8263, 0.8851], ["Al", 0.3769, 0.1923, 0.917], ["N", 0.2304, 0.9384, 0.9208], ["N", 0.8881, 0.4593, 0.9055], ["N", 0.2649, 0.3108, 0.8304], ["Al", 0.5489, 0.5297, 0.7192], ["N", 0.5981, 0.5014, 0.6621], ["Al", 0.2937, 0.1564, 0.8388], ["Al", 0.7773, 0.9152, 0.9212], ["Al", 0.7311, 0.0078, 0.6564], ["N", 0.5162, 0.2638, 0.6282], ["N", 0.1115, 0.0981, 0.9584], ["Al", 0.0966, 0.774, 0.7425], ["Al", 0.5357, 0.1102, 0.6149], ["Al", 0.6695, 0.7676, 0.6988], ["Al", 0.1668, 0.3196, 0.8751], ["N", 0.0414, 0.1353, 0.638], ["N", 0.83, 0.98, 0.5417], ["N", 0.6763, 0.4, 0.5782], ["N", 0.0676, 0.0276, 0.4992], ["N", 0.6115, 0.7574, 0.6492], ["N", 0.8305, 0.1723, 0.828], ["N", 0.8493, 0.7697, 0.5932], ["N", 0.5138, 0.598, 0.5937], ["Al", 0.2632, 0.5724, 0.5225], ["Al", 0.342, 0.8308, 0.5073], ["N", 0.418, 0.311, 0.952], ["N", 0.6589, 0.8449, 0.9053], ["N", 0.2457, 0.1863, 0.8911], ["Al", 0.348, 0.6589, 0.939], ["N", 0.4217, 0.8823, 0.4651], ["Al", 0.1723, 0.0335, 0.753], ["Al", 0.9373, 0.7083, 0.5528], ["Al", 0.7857, 0.1154, 0.8739], ["N", 0.0278, 0.9108, 0.6637], ["N", 0.0128, 0.3114, 0.8654], ["N", 0.4809, 0.7047, 0.8056], ["N", 0.6565, 0.7945, 0.7553], ["Al", 0.1167, 0.91, 0.5338], ["Al", 0.531, 0.8866, 0.6323], ["Al", 0.5518, 0.8603, 0.4902], ["Al", 0.614, 0.554, 0.9384], ["Al", 0.0024, 0.4667, 0.8691], ["Al", 0.0295, 0.111, 0.6942], ["N", 0.4074, 0.8114, 0.6148], ["N", 0.3565, 0.6046, 0.6582], ["N", 0.7549, 0.2587, 0.5041], ["N", 0.0612, 0.0698, 0.8645], ["Al", 0.0208, 0.2504, 0.5951], ["N", 0.9022, 0.422, 0.5522], ["N", 0.2315, 0.3217, 0.7402], ["Al", 0.3851, 0.9315, 0.9231], ["N", 0.5753, 0.0255, 0.6591], ["N", 0.0356, 0.2465, 0.7923], ["Al", 0.383, 0.4546, 0.9447], ["Al", 0.558, 0.3519, 0.6725], ["Al", 0.8757, 0.584, 0.9369], ["N", 0.6885, 0.7925, 0.4844], ["Al", 0.7442, 0.6591, 0.4958], ["N", 0.8193, 0.4177, 0.6955], ["Al", 0.4211, 0.5643, 0.7981], ["Al", 0.9958, 0.1808, 0.8386], ["Al", 0.5278, 0.5143, 0.8744], ["Al", 0.6382, 0.5204, 0.6061], ["Al", 0.6168, 0.9388, 0.773], ["N", 0.4388, 0.0393, 0.5839], ["Al", 0.4178, 0.3505, 0.5061], ["Al", 0.1296, 0.1798, 0.5135], ["N", 0.4363, 0.1569, 0.7315], ["Al", 0.0554, 0.6474, 0.4974], ["N", 0.9392, 0.7989, 0.737], ["N", 0.0023, 0.2639, 0.7079], ["Al", 0.1145, 0.4858, 0.9421], ["N", 0.7648, 0.4223, 0.8322], ["N", 0.4761, 0.5739, 0.9608], ["N", 0.6254, 0.4299, 0.9054], ["Al", 0.8567, 0.3133, 0.8095], ["Al", 0.8925, 0.9167, 0.5868], ["N", 0.3423, 0.4453, 0.536], ["N", 0.804, 0.1332, 0.6826], ["N", 0.4583, 0.9225, 0.7724], ["N", 0.9193, 0.9048, 0.8121], ["Al", 0.5849, 0.2854, 0.5802], ["N", 0.288, 0.6948, 0.8925], ["Al", 0.3948, 0.3683, 0.8521], ["N", 0.0702, 0.7638, 0.533], ["N", 0.8534, 0.926, 0.4592], ["N", 0.1436, 0.4724, 0.8891], ["N", 0.818, 0.2368, 0.9097], ["N", 0.4416, 0.0637, 0.9348], ["Al", 0.9135, 0.6456, 0.6228], ["N", 0.4271, 0.7919, 0.949], ["N", 0.5868, 0.6421, 0.894], ["N", 0.7422, 0.5736, 0.9633], ["N", 0.1478, 0.2914, 0.479], ["N", 0.6357, 0.4672, 0.7564], ["Al", 0.3044, 0.6985, 0.6248], ["Al", 0.9669, 0.7074, 0.87], ["Al", 0.5874, 0.0831, 0.931], ["Al", 0.9695, 0.9256, 0.766], ["Al", 0.7578, 0.9338, 0.4997], ["Al", 0.9476, 0.3636, 0.6715], ["Al", 0.5982, 0.9427, 0.8688], ["Al", 0.7504, 0.533, 0.6698], ["N", 0.1777, 0.7079, 0.7029], ["Al", 0.1992, 0.1237, 0.6523], ["N", 0.0155, 0.5917, 0.9595], ["Al", 0.816, 0.7137, 0.7476], ["Al", 0.9816, 0.9481, 0.8578], ["N", 0.1832, 0.7828, 0.6168], ["N", 0.1215, 0.9052, 0.7677], ["Al", 0.2904, 0.2015, 0.7135], ["N", 0.488, 0.6778, 0.7145], ["Al", 0.0812, 0.4255, 0.4798], ["Al", 0.0978, 0.3779, 0.7232], ["N", 0.8415, 0.9672, 0.8793], ["Al", 0.7063, 0.7874, 0.6087]]}, "definitions": "The barrier for holes is the channel's valence edge less the insulator's, and that for electrons is the insulator's conduction edge less the channel's. By our own rule, the glass's valence edge passes over one filled level for every 20 anions, which in oxides usually puts it 0.2 to 0.7 eV under the highest, and with nitrogen can put it further. Its conduction edge passes over up to as many empty levels that are spread over fewer than ten atoms.", "run_times": ["r²SCAN and HSE06 on the channel's crystal in our DFT code (8 atoms): 64 s on 16 vCPUs (AMD EPYC).", "melt, quench and vibrations of the glass with PET-MAD, 6 runs (142 atoms): 3,089 to 3,964 s each on 4 vCPUs (AMD EPYC).", "r²SCAN relaxation of the glass in our DFT code, 6 runs (142 atoms): 77 to 174 s each on 16 vCPUs (AMD EPYC, Intel Xeon).", "levels of the glass in our DFT code, once with HSE06 and twice with dielectric-dependent PBE0, 6 runs (142 atoms): 147 to 551 s each on 16 vCPUs (AMD EPYC, Intel Xeon).", "melt and quench of the insulator on the channel with PET-MAD, 10 runs (316 atoms): 843 to 2,237 s each on 16 vCPUs (AMD EPYC, Intel Xeon).", "r²SCAN relaxation of the stack in our DFT code, 10 runs (316 atoms): 329 to 749 s each on 16 vCPUs (AMD EPYC, Intel Xeon)."]}